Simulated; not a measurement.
{"formula": "Ba2LaAuO6", "space_group": "Fm-3m", "property": "Seebeck coefficient against doping and temperature", "of": {"carriers": "electrons"}, "method": {"name": "Boltzmann equation at a constant relaxation time, on HSE06's bands with spin–orbit coupling, as our own script fitted them to its levels and r²SCAN's", "program": "The DFT code and BoltzTraP2 26.3.1", "known_error": "In our only tests with gaps over 1 eV in r²SCAN, on three oxides and TiCoSb, whose gaps reach 2.2 eV, it fell short of all 14 measured coefficients, typically by a third."}, "notes": ["BoltzTraP2 interpolated the bands from 133 k-points that symmetry leaves distinct, and misses further points near the edges by about 2 meV.", "Each mass is that of one parabolic band with as many electrons and the same conductivity or Seebeck coefficient.", "While one sign of carrier conducts, the coefficient depends on how the relaxation time changes with energy, and not on its length. The second set of values has scattering in proportion to the density of states, which in doped crystals missed measurements by more, nearly always falling short, and sometimes had the wrong sign.", "The highest power factor is sought among the dopings of 10¹⁷ to 10²¹ per cm³ that give the coefficient the carriers' own sign, and leave the Fermi level within 0.5 eV of the gap.", "Doping only moves the Fermi level in the static crystal's bands, which is crude at 10²¹ per cm³. Phonon drag and polarons are left out, and whether the crystal can be so doped or so heated isn't calculated.", "The remaining notes are on the crystal's structure and ground state.", "In our tests on compounds of Rh, Ir, Pd, Pt or Au with oxygen or a halogen, the gap in r²SCAN was typically 30 to 50% narrower than HSE06's, which may itself be too wide."], "structure": {"cell": {"a": 8.601}, "sites": [["Ba", "8c", 0.25, 0.25, 0.25], ["La", "4a", 0, 0, 0], ["Au", "4b", 0.5, 0.5, 0.5], ["O", "24e", 0.2683, 0, 0]], "relaxed_in": "r²SCAN", "starting_structure": "a calculated one from the Open Quantum Materials Database"}, "values": {"net_doping_per_cm3": [1e+18, 1e+19, 1e+20, 1e+21], "seebeck_coefficient_microvolt_per_K": {"300 K": [-624, -425, -228, -52], "600 K": [-682, -484, -286, -94], "900 K": [-717, -519, -320, -127]}, "seebeck_coefficient_with_scattering_by_density_of_states_microvolt_per_K": {"300 K": [-606, -408, -216, -43], "600 K": [-669, -470, -273, -78], "900 K": [-698, -500, -302, -102]}, "conductivity_over_relaxation_time_1e18_per_ohm_m_s": {"300 K": [0.063, 0.63, 6.2, 55], "600 K": [0.058, 0.58, 5.7, 51], "900 K": [0.053, 0.53, 5.2, 47]}, "fermi_level_above_the_conduction_band_bottom_eV": {"300 K": [-0.13, -0.07, 0.0, 0.13], "600 K": [-0.3, -0.18, -0.06, 0.12], "900 K": [-0.49, -0.31, -0.13, 0.1]}, "conductivity_mass_in_electron_masses": {"300 K": [0.45, 0.45, 0.45, 0.52], "600 K": [0.49, 0.49, 0.49, 0.55], "900 K": [0.53, 0.53, 0.54, 0.6]}, "seebeck_mass_in_electron_masses": {"300 K": [2.7, 2.7, 2.6, 1.7], "600 K": [2.2, 2.2, 2.1, 1.7], "900 K": [1.9, 1.9, 1.9, 1.6]}, "highest_power_factor_over_relaxation_time_1e10_W_per_m_K2_s": {"300 K": 35, "600 K": 62, "900 K": 84}, "doping_at_that_power_factor_per_cm3": {"300 K": 2e+20, "600 K": 4e+20, "900 K": 5e+20}, "seebeck_coefficient_at_that_power_factor_microvolt_per_K": {"300 K": -169, "600 K": -174, "900 K": -180}, "gap_of_these_bands_eV": 3.46}, "ground_state": {"method": "r²SCAN", "program": "dft", "energy_above_hull_meV_per_atom": 14, "magnetic_order": "none"}, "notes_on_the_results": {"notes": ["The bands are r²SCAN's, corrected by a fit to HSE06's own levels at 66 k-points. Near the edges the fit misses a point that is left out of it by about 13 meV, on average.", "The bands have a gap of 3.46 eV, against a gap of 2.25 eV in r²SCAN with spin–orbit coupling. HSE06 places f bands only roughly, so these results would be unreliable if the narrow f bands of La lay near a band edge, which this calculation doesn't tell.", "Within 0.3 eV of their bottom, the conduction bands have minima at Γ (one valley, shared by 2 bands). Near the valence band's top the fit misses one of HSE06's own levels by 60 meV."]}, "run_times": {"this_property": ["r²SCAN+SOC single point with band energies, 5 runs (10 atoms, 4×4×4 k-mesh): from 11 s (bands at 1 k-point) to 20 s (bands at 16 k-points) on 4 vCPUs (Intel Xeon), summing to 78 s.", "r²SCAN+SOC single point with band energies, 2 runs (10 atoms, 4×4×4 k-mesh): 10 s (bands at 59 k-points) and 11 s (bands at 74 k-points) on 16 vCPUs (AMD EPYC).", "Gaussian-process model of a hybrid's correction to the bands, 4 runs: 1 to 2 s each on 4 vCPUs (AMD EPYC), summing to 6 s.", "HSE06+SOC single point with band energies, 3 runs (10 atoms, 3×3×3 k-mesh, light settings): from 33 s (bands at 19 k-points) to 46 s (bands at 24 k-points) on 16 vCPUs (AMD EPYC), summing to 2.1 min.", "BoltzTraP2, band interpolation and Boltzmann transport (10 atoms, 12 bands, 133 irreducible k-points): 9 s on 4 vCPUs (AMD EPYC).", "BoltzTraP2, band interpolation and search for valleys (10 atoms, 12 bands, 133 irreducible k-points): 7 s on 4 vCPUs (AMD EPYC).", "Together these used 45 vCPU-minutes."]}}